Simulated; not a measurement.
{"formula": "FeO", "space_group": "C2/m", "property": "surface energy and band edges", "of": {"face": "(1 1 -1)", "termination": "FeO, with FeO at 2.14 Å beneath it as cut"}, "method": {"name": "r²SCAN+U (U = 2.5 eV on Fe) on a slab", "program": "dft"}, "notes": ["The cut breaks 20.9 Fe–O (2.14 Å) bonds per nm², for the two new faces together.", "In the slab's middle, the orbitals that have a U started from the crystal's own filling. Near its faces they went on from a thinner slab's, which had started from that too. The free atoms were slightly shaken. The outer ions' other fillings weren't searched, and one may lie lower.", "The slab is bare and stoichiometric. A learned potential (PET-OMat) chose its cut and starting positions, from which r²SCAN+U relaxed it, with its middle held.", "The remaining notes are on the crystal's structure and ground state.", "The crystal's structure is within 0.1 Å of space group Immm.", "A real form can lie above another if it is made at high pressure or temperature. DFT can also misrank two forms, as r²SCAN puts rutile above anatase, and hcp Co above bcc.", "In our tests on oxides, the gap in r²SCAN with a U missed measured ones by 0.5 eV on average, and was about as often too wide as too narrow.", "r²SCAN+U can choose the wrong magnetic order, or give one to a crystal that really has none.", "With a U, an order of the d orbitals can distort a crystal far more than it really does."], "caution": "Some of these results are doubtful; see the notes after them.", "values": {"surface_energy_J_per_m2": null, "ionisation_energy_eV": null, "electron_affinity_eV": null}, "structure": {"cell": {"a": 5.33, "b": 3.096, "c": 2.956, "beta": 123.14}, "sites": [["Fe", "2a", 0, 0, 0], ["O", "2d", 0, 0.5, 0.5]], "relaxed_in": "r²SCAN+U (U = 2.5 eV on Fe)", "starting_structure": "a measured one from the Crystallography Open Database", "slab": {"atoms": 36, "thickness_A": 19.2, "surface_cell": {"a": 3.08, "b": 6.2, "gamma": 87.6}}}, "ground_state": {"method": "r²SCAN+U", "program": "dft", "energy_above_hull_meV_per_atom": 31, "magnetic_order": "antiferromagnetic", "kind_of_order_is_decided_in_this_method": false}, "notes_on_the_results": {"notes": ["The slab, or the cell that it's set against, may not have kept the crystal's state of spins and orbitals. So its figures are unreliable, and none is given as a value.", "The remaining notes are on the crystal's structure and ground state.", "The crystal's relaxation began in space group R-3m with 2 atoms in the primitive cell, and didn't keep that symmetry.", "Another structure of this formula, one from the Materials Project in space group C2/c, lies 14 meV per atom below the crystal.", "The lowest calculated mixture of competing phases rests on the fitted energy of Fe, with which that metal's compounds are usually off by 0.1 eV for each of its atoms, and seldom by over 0.3. Alloys and other metal-rich compounds of Fe are left out in r²SCAN+U, and one of them might lower the mixture.", "The magnetic order is undecided, since a last start reached a state below the one that is given, and no other orders were tried there.", "The magnetic order is in doubt, since the runs that ranked the orders may have filled the orbitals differently.", "Relaxed from bonds that are long and short in turn from ion to ion, which the starting structure's symmetry forbids, the crystal reaches a state with opposed spins that lies 23 meV per Fe below the state that is given, with a gap of about 1.6 eV. That shifts atoms by up to 0.15 Å, and the gain includes any tilts or other moves that come with it. So it would distort, and the values are the undistorted crystal's."], "on_the_method": {"known_error": "None applies, since it gives no value."}}, "run_times": {"this_property": ["The learned potential PET-OMat, first guess at the structure, which DFT may not use (4 atoms): 10 s on 4 vCPUs (AMD EPYC).", "The learned potential PET-OMat, screening and relaxations of candidate slabs, 3 runs (at most 96 atoms): from 32 s (1 face) to 99 s (12 faces) on 16 vCPUs (AMD EPYC), summing to 2.8 min.", "r²SCAN+U relaxation in a fixed cell, 10 runs (spin-polarised): from 11 s (4 atoms, 336 k-points, 5 steps) to 9.0 min (36 atoms, 18 k-points, cell with vacuum, 18 steps) on 16 vCPUs (AMD EPYC), summing to 19 min.", "r²SCAN+U single point, 4 runs (4 atoms, spin-polarised): from 8 s (336 k-points) to 16 s (880 k-points) on 4 vCPUs (AMD EPYC), summing to 42 s.", "r²SCAN+U single point, 7 runs (spin-polarised, cell with vacuum): from 19 s (28 atoms, 12 k-points) to 99 s (44 atoms, 40 k-points) on 16 vCPUs (AMD EPYC), summing to 5.7 min.", "r²SCAN+U single point with band energies, 3 runs (spin-polarised, cell with vacuum): from 1.7 min (36 atoms, 28 k-points, bands at 38 k-points) to 2.6 min (36 atoms, 28 k-points, bands at 53 k-points) on 16 vCPUs (AMD EPYC), summing to 6.7 min.", "r²SCAN+U single point with band energies (4 atoms, 196 k-points, bands at 1 k-point, spin-polarised): 6 s on 4 vCPUs (AMD EPYC).", "HSE06 single point with band energies (4 atoms, 196 k-points, bands at 2 k-points, spin-polarised): 9 s on 16 vCPUs (AMD EPYC).", "HSE06 single point, with its SCF unconverged (28 atoms, 12 k-points, spin-polarised, cell with vacuum): 3.8 min on 16 vCPUs (AMD EPYC).", "HSE06 single point (28 atoms, 12 k-points, spin-polarised, cell with vacuum): 2.1 h on 16 vCPUs (AMD EPYC).", "Together these used 44 vCPU-hours.", "These runs were for 3 cuts of its faces together."]}}